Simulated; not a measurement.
{"formula": "RbAmPo2", "space_group": "R-3m", "property": "magnetic ground state among collinear orders", "method": {"name": "r²SCAN+rVV10", "program": "dft", "known_error": "On compounds of Ce, Yb and the actinides in our tests, it told rightly whether a magnet has a net moment or is an antiferromagnet in 29 of 41, and gave moments to 30 of 43 that have no magnetic order."}, "notes": ["The moments are spins alone, and a site's is that within a sphere whose radius is about 0.4 of its atom's shortest bond.", "The values with spin–orbit coupling rest on a further run, with no atom moved and the spins started along c. All the others leave it out.", "Nearly all the compounds of Am and Po from which the hull is built are copies of like elements' compounds, so a missing competing phase is likelier than usual.", "A partly filled 5f shell has several states in r²SCAN, and a calculation can end in one that is up to 0.1 eV per atom above the lowest, with another gap and another ranking of the magnetic orders. In our tests, r²SCAN's volumes for metals with moments on americium ran from 4 to 15% too large. In our tests against measurement, r²SCAN bound trivalent americium too weakly, by about 0.8 eV for each Am atom, and tetravalent by 0.4. So it can make americium divalent where it really isn't.", "The moments on americium are the spins alone, without the orbital moment. In trivalent americium, the usual kind, the orbital moment cancels the spin, so americium may really have no moment.", "DFT can miss strong correlation in the 5f bands of americium, so the real states at the Fermi level may be quite different.", "r²SCAN+rVV10 can give a metal moments that are too large, or that the real one lacks, and can choose the wrong order."], "caution": "Some of these results are doubtful; see the notes after them.", "structure": {"cell": {"a": 4.722, "c": 25.596}, "sites": [["Rb", "3a", 0, 0, 0], ["Am", "3b", 0, 0, 0.5], ["Po", "6c", 0, 0, 0.2352]], "relaxed_in": "r²SCAN+rVV10", "starting_structure": "a guess, made by putting other elements into another crystal's structure, with its cell estimated from like compounds, by learned potentials and a fit to DFT's volumes"}, "values": {"magnetic_order": "antiferromagnetic", "kind_of_order_is_decided_in_this_method": false, "net_moment_μB_per_formula_unit": 0.0, "site_moments_μB": {"Am": [6.33, -6.33], "Po": [0.18, -0.18]}, "with_spin_orbit": {"sizes_of_spin_moments_μB": {"Am": 6.16, "Po": 0.11}}, "without_it_on_the_same_k_points": {"sizes_of_spin_moments_μB": {"Am": 6.33, "Po": 0.18}}, "list_of_orders": [{"order": "the ground state's order (spins opposed in none of the Am–Am pairs at 4.71 Å and all at 8.99 Å)", "energy_meV_per_magnetic_atom": -0.7}, {"order": "spins opposed in none of the Am–Am pairs at 4.71 Å and half at 8.99 Å", "energy_meV_per_magnetic_atom": -0.2}, {"order": "parallel spins", "energy_meV_per_magnetic_atom": 0}, {"order": "spins opposed in 1/3 of the Am–Am pairs at 4.71 Å and 5/6 at 8.99 Å", "energy_meV_per_magnetic_atom": 38}]}, "ground_state": {"method": "r²SCAN+rVV10", "program": "dft", "energy_above_hull_meV_per_atom": 12}, "notes_on_the_results": {"notes": ["By their coarse meshes of k-points, the list's energies can be several meV off.", "The magnetic order is undecided, since the lowest states are too close to rank with confidence. One of them has a net moment of 6.0 μB per formula unit, and the values are for another. Spins are parallel out to 8.18 Å, and opposed in all of the Am–Am pairs at 8.96 Å and in none at 9.44 Å. The spins form alternating (001) layers, 8.5 Å apart.", "This is the lowest state found from six collinear starts. The list's distances and energies, per Am, are from rougher runs with fewer k-points, on the structure relaxed from parallel spins. With the two compared states relaxed and with the full k-points, this state lies 0.5 meV per Am below parallel spins. The list leaves out further states, from +75 up."]}}